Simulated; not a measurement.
{"formula": "Ge4TeSe3", "space_group": "R3m", "property": "Seebeck coefficient against doping and temperature", "of": {"carriers": "holes"}, "method": {"name": "Boltzmann equation at a constant relaxation time, on HSE06's bands with spin–orbit coupling, as our own script fitted them to its levels and r²SCAN's", "program": "The DFT code and BoltzTraP2 26.3.1", "known_error": "In our tests on five undoped semimetals at 300 K, it had the wrong sign in two, and missed the measured coefficients by 8 to 79 μV/K, while it gave another, Fe₂VAl, a false gap of about 1 eV. In later tests with the DFT code on ScAs and WSi₂, whose bands overlap by over 1 eV, it had the right signs, and missed their small coefficients by up to 7 μV/K. In our tests on 16 doped crystals with gaps under 1 eV in r²SCAN, it missed 66 measured coefficients by 20 μV/K in the median, and nine in ten by under 70."}, "notes": ["BoltzTraP2 interpolated the bands from 363 k-points that symmetry leaves distinct, and misses further points near the edges by about 3 meV.", "The undoped values hang on the gap, and the coefficient above all on the assumption that electrons and holes have the same relaxation time.", "Each mass is that of one parabolic band with as many holes and the same conductivity or Seebeck coefficient. Those are of the holes alone, and count the undoped crystal's own among them.", "The values without an axis are for grains of all orientations side by side.", "While one sign of carrier conducts, the coefficient depends on how the relaxation time changes with energy, and not on its length. The second set of values has scattering in proportion to the density of states, which in doped crystals missed measurements by more, nearly always falling short, and sometimes had the wrong sign.", "Doping only moves the Fermi level in the static crystal's bands, which is crude at 10²¹ per cm³. Phonon drag and polarons are left out, and whether the crystal can be so doped or so heated isn't calculated.", "The remaining notes are on the crystal's structure and ground state.", "The ground state's two gaps alone don't show whether spin–orbit coupling has inverted the bands.", "With spin–orbit coupling a gap in r²SCAN+rVV10 is usually too narrow, unless the bands are inverted, so it needn't be nearer the real one than the gap without."], "caution": "Some of these results are doubtful; see the notes after them.", "structure": {"cell": {"a": 7.955, "c": 10.702}, "sites": [["Ge", "3a", 0, 0, 0], ["Ge", "9b", 0.1599, 0.8401, 0.3338], ["Te", "3a", 0, 0, 0.5296], ["Se", "9b", 0.1672, 0.8328, 0.8763]], "relaxed_in": "r²SCAN+rVV10", "starting_structure": "an ordered model of a disordered alloy, made by putting other elements into a structure from the Materials Project or the Crystallography Open Database and relaxing it with the learned potential PET-OMat"}, "values": {"net_doping_per_cm3": [1e+18, 1e+19, 1e+20, 1e+21], "seebeck_coefficient_microvolt_per_K": {"300 K": [386, 220, 85, 36], "600 K": [20, 246, 166, 65], "900 K": [-6, 89, 214, 88]}, "seebeck_coefficient_with_scattering_by_density_of_states_microvolt_per_K": {"300 K": [330, 190, 23, 10], "600 K": [-72, 142, 78, 27], "900 K": [-70, -16, 107, 40]}, "seebeck_coefficient_by_axis_microvolt_per_K": {"a": {"300 K": [395, 223, 88, 33], "600 K": [100, 272, 167, 61], "900 K": [63, 150, 216, 83]}, "c": {"300 K": [358, 211, 73, 46], "600 K": [-131, 163, 162, 79], "900 K": [-132, -47, 208, 106]}}, "conductivity_over_relaxation_time_1e18_per_ohm_m_s": {"300 K": [0.093, 0.87, 7.6, 66], "600 K": [0.56, 0.94, 7.5, 64], "900 K": [2.1, 2.1, 7.3, 60]}, "conductivity_over_relaxation_time_by_axis_1e18_per_ohm_m_s": {"a": {"300 K": [0.1, 0.98, 9.1, 77], "600 K": [0.55, 1.1, 8.9, 73], "900 K": [2.0, 2.2, 8.7, 69]}, "c": {"300 K": [0.07, 0.64, 4.4, 45], "600 K": [0.58, 0.69, 4.5, 44], "900 K": [2.2, 2.0, 4.7, 43]}}, "undoped_seebeck_coefficient_microvolt_per_K": {"300 K": -58, "600 K": -31, "900 K": -17}, "undoped_seebeck_coefficient_with_scattering_by_density_of_states_microvolt_per_K": {"300 K": -207, "600 K": -104, "900 K": -76}, "undoped_seebeck_coefficient_by_axis_microvolt_per_K": {"a": {"300 K": 45, "600 K": 50, "900 K": 52}, "c": {"300 K": -227, "600 K": -170, "900 K": -139}}, "undoped_conductivity_over_relaxation_time_1e18_per_ohm_m_s": {"300 K": 0.028, "600 K": 0.57, "900 K": 2.1}, "undoped_conductivity_over_relaxation_time_by_axis_1e18_per_ohm_m_s": {"a": {"300 K": 0.026, "600 K": 0.54, "900 K": 2.0}, "c": {"300 K": 0.031, "600 K": 0.62, "900 K": 2.2}}, "undoped_carriers_of_each_sign_per_cm3": {"300 K": 1.3e+17, "600 K": 3e+18, "900 K": 1.2e+19}, "fermi_level_below_the_valence_band_top_eV": {"300 K": [-0.07, 0.0, 0.13, 0.39], "600 K": [-0.12, -0.06, 0.1, 0.38], "900 K": [-0.13, -0.1, 0.05, 0.37]}, "conductivity_mass_in_electron_masses": {"300 K": [0.32, 0.33, 0.37, 0.42], "600 K": [0.35, 0.36, 0.38, 0.44], "900 K": [0.38, 0.38, 0.39, 0.47]}, "seebeck_mass_in_electron_masses": {"300 K": [0.54, 0.53, 0.65, 1.2], "600 K": [0.63, 0.63, 0.77, 1.1], "900 K": [0.78, 0.79, 0.87, 1.0]}, "highest_power_factor_over_relaxation_time_1e10_W_per_m_K2_s": {"300 K": 10, "600 K": 32, "900 K": 54}, "doping_at_that_power_factor_per_cm3": {"300 K": 6e+20, "600 K": 5e+20, "900 K": 5e+20}, "seebeck_coefficient_at_that_power_factor_microvolt_per_K": {"300 K": 49, "600 K": 92, "900 K": 126}, "with_a_coefficient_of_at_least_100_microvolt_per_K": {"highest_power_factor_over_relaxation_time_1e10_W_per_m_K2_s": {"300 K": 4.6, "600 K": 31}, "doping_at_that_power_factor_per_cm3": {"300 K": 2e+19, "600 K": 4e+20}, "seebeck_coefficient_at_that_power_factor_microvolt_per_K": {"300 K": 152, "600 K": 100}}, "gap_of_these_bands_eV": 0.21}, "ground_state": {"method": "r²SCAN+rVV10", "program": "dft", "energy_above_hull_meV_per_atom": 65, "magnetic_order": "none"}, "notes_on_the_results": {"notes": ["The bands are r²SCAN's, corrected by a fit to HSE06's own levels at 36 k-points. Near the edges the fit misses a point that is left out of it by about 6 meV, on average.", "The bands have a gap of 0.21 eV, against a gap of 0.13 eV in r²SCAN with spin–orbit coupling. HSE06 was made self-consistent on a thin k-mesh, which can widen a narrow gap by about 0.05 eV.", "Within 0.3 eV of their top, the valence bands have maxima at a point near k = (0.07, 0.86, 0.5) (6 valleys, with one spin). Here k is in the reciprocal axes of the conventional cell. Valleys with a barrier of under 15 meV between them count as one. Where the coupling parts the spins, a valley that is named for a point may lie beside it.", "The undoped crystal's own electrons and holes change the coefficient by 10 μV/K or more up to 10¹⁸ per cm³ at 300 K, up to 10¹⁹ at 600 K and up to 10²⁰ at 900 K, and the second set's often at heavier doping and lower temperature too. Those values, of which some even have their sign reversed, hang on the gap, and on giving electrons and holes the same relaxation time.", "The highest power factor is sought among the dopings of 10¹⁷ to 10²¹ per cm³ that give the coefficient the carriers' own sign, and leave the Fermi level within 0.5 eV of the gap. At 300 and 600 K its coefficient is under 100 μV/K in size, so the carriers' own conduction of heat would leave a poor thermoelectric.", "The remaining notes are on the crystal's structure and ground state.", "In r²SCAN+rVV10, a gap as narrow as this crystal's is often half the real one, or less."]}, "run_times": {"this_property": ["r²SCAN single point, 2 runs (8 atoms): 5 s (54 k-points) and 8 s (200 k-points) on 4 vCPUs (AMD EPYC).", "r²SCAN single point with band energies, 4 runs (8 atoms, 112 k-points): from 7 s (bands at 27 k-points) to 14 s (bands at 101 k-points) on 4 vCPUs (AMD EPYC), summing to 36 s.", "r²SCAN+SOC single point with band energies, 7 runs (8 atoms, 108 k-points): from 9 s (bands at 12 k-points) to 43 s (bands at 108 k-points) on 16 vCPUs (AMD EPYC), summing to 2.8 min.", "Gaussian-process model of a hybrid's correction to the bands, 3 runs: 2 to 3 s each on 4 vCPUs (AMD EPYC), summing to 7 s.", "HSE06+SOC single point with band energies, 2 runs (8 atoms, 3×3×3 k-mesh, light settings): 2.4 min (bands at 12 k-points) and 3.4 min (bands at 18 k-points) on 16 vCPUs (AMD EPYC).", "BoltzTraP2, band interpolation and Boltzmann transport (8 atoms, 22 bands, 363 irreducible k-points): 19 s on 4 vCPUs (AMD EPYC).", "BoltzTraP2, band interpolation and search for valleys (8 atoms, 22 bands, 363 irreducible k-points): 15 s on 4 vCPUs (AMD EPYC).", "Together these used 2.4 vCPU-hours."]}}